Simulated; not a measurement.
{"formula": "UCoSi2", "space_group": "Cmcm", "property": "Bader charges", "method": {"name": "r²SCAN, with Bader's analysis of the density", "program": "our DFT code", "known_error": "In our tests on over 100 crystals, our DFT code's and VASP's mean charges of an element differed by 0.01 e in the median, and by about 0.3 e at most, in perchlorates, where our DFT code's match a calculation with all the electrons."}, "notes": ["Sites are numbered by element in the order of the structure's list, and are given only where an element's atoms differ by 0.05 e or more.", "A Bader charge is not an oxidation state: in a salt it's usually smaller, and in an alloy it also counts how the atoms share the space.", "Our own script averages the atoms' charges, and gives any maximum of the density on a bond between two like atoms of a non-metal or metalloid to those atoms.", "Electrons between the atoms, as in an electride, count as an atom's unless the density has a maximum there.", "The values leave out spin–orbit coupling.", "The remaining notes are on the crystal's structure and ground state.", "A partly filled 5f shell has several states in r²SCAN, and a calculation can end in one that is up to 0.1 eV per atom above the lowest, with another gap and another ranking of the magnetic orders. In our tests, r²SCAN's volumes for metals with moments on uranium ran from 4% too small to 7% too large.", "DFT can miss strong correlation in the 5f bands of uranium, so the real states at the Fermi level may be quite different.", "r²SCAN can give a metal moments that are too large, or that the real one lacks, and can choose the wrong order."], "caution": "The crystal's structure or ground state is in some doubt; see the notes after the results.", "structure": {"cell": {"a": 3.995, "b": 16.349, "c": 3.931}, "sites": [["U", "4c", 0, 0.1066, 0.25], ["Co", "4c", 0, 0.3218, 0.25], ["Si", "4c", 0, 0.4581, 0.25], ["Si", "4c", 0, 0.7505, 0.25]], "relaxed_in": "r²SCAN", "starting_structure": "a calculated one from the Alexandria database"}, "values": {"mean_charges_e": {"U": 1.5, "Co": -0.95, "Si": -0.28}, "charges_of_unlike_sites_e": {"Si1": -0.65, "Si2": 0.1}, "mean_basin_volumes_Å3": {"U": 19.9, "Co": 13.8, "Si": 15.3}}, "ground_state": {"method": "r²SCAN", "program": "our DFT code", "energy_above_hull_meV_per_atom": 0, "magnetic_order": "antiferromagnetic"}, "notes_on_the_results": {"notes": ["The remaining notes are on the crystal's structure and ground state.", "The ground state's moments on uranium are the spins alone, without the orbital moments that spin–orbit coupling brings. The real moments on uranium, and their order, may be quite different, and in many such metals they vanish."]}, "run_times": {"this_property": ["Our DFT code, r²SCAN single point with Bader charges (16 atoms, 350 k-points, spin-polarised): 40 s on 16 vCPUs (AMD EPYC)."]}}